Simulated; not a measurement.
{"step": "C2H2* → CHC* + H*", "face": "Mo₃Si(110)", "about": "Part of a network of reactions for the thermal atomic layer deposition of Mo3Si on itself. The slab was cut from the crystal at rev-vdW-DF2's lattice (a = 4.891 Å), and is 6.7 Å thick, with its lowest 44% of atoms held and Si outermost. In rev-vdW-DF2 it had the lowest surface energy of 15 endings of 5 low-index faces that aren't polar, each in its smallest cell, at chemical potentials midway between those of the film's equilibria with its two neighbouring solids. In rev-vdW-DF2's tests of this slab with Cl, CO and an adatom, a finer k-mesh than the energies' moved an energy of adsorption by up to 0.008 eV (0.5%), a wider cell (where the site was the same) by 0.005 eV (0.3%), and more held layers by 0.05 eV (3.1%), where the percentages are of those energies' mean size.", "method": "Plane-wave PAW DFT in our DFT code. rev-vdW-DF2 made the structures and vibrations, from starts that learned potentials proposed, and r²SCAN+rVV10, optB88-vdW and RPBE are single points on those structures. optB88-vdW is close kin to rev-vdW-DF2, so their agreement shows little, and RPBE has no dispersion, so it binds large fragments too weakly. A star marks what is adsorbed. Each fragment is alone in its cell on a clean face, where a film that grows is crowded and rough. Energies are electronic, with no zero-point energy unless they say so. The slab is Mo48Si24, with its lowest 32 atoms held, in a cell of 1.35 nm² by 22.5 Å, with a dipole correction. Its k-mesh is 2×2 shifted for structures and 3×3 shifted for energies, which are extrapolated from a Gaussian smearing of 0.2 eV. Each energy had a search for lower electronic states. rev-vdW-DF2's also tested for a magnet, and the other methods have spin only where it found one. Wavenumbers are with the slab held still, so by the reduced mass the stretch of a bond to one of its atoms is too low, by up to about half where that atom is much the lighter. Reactants and products are each at their lowest found, and apart, from runs that aren't among those timed here. Free molecules and solids were relaxed in rev-vdW-DF2 too, in cells and meshes of their own, and each method has one cutoff for them and the slab. Atoms count as bonded within 1.22 times the sum of their covalent radii plus 0.1 Å, and hollows of different stacking aren't told apart.", "search": "The learned potential PET-MAD began 18 scans and 40 guesses with the bonds half made, and refined the lowest, which it also tried at 24 other places. Another learned potential climbed from 32 copies of the lowest tops. DFT tried 4 of the lowest paths, and a lower one may exist. Moves between sites and conformers are taken to be faster than the step. One calculator jumped between all these structures, which is the likely cause of any warning on its trajectory's energy.", "known_errors": ["Against 15 barriers of small molecules on Ru, Rh, Ir and NiAl, derived from measurements (three are those of functionals that match molecular beams, one of them RPBE), the mean absolute error was 0.41 eV (46% of the mean size) in rev-vdW-DF2, 0.50 (55%) in r²SCAN+rVV10, 0.35 (39%) in optB88-vdW and 0.16 (18%) in RPBE. On average rev-vdW-DF2 put the 7 from the gas 0.56 eV (77%) too low, the 5 splittings on the surface 0.29 eV (31%) too low and the 3 recombinations 0.28 eV (22%) too high. In rev-vdW-DF2, 29 differences between them of over 0.2 eV (0.87 on average) were 58% off, and 86% had the right sign. So rev-vdW-DF2 missed our pass mark (0.2 eV and 25%, with differences under 50% off and 85% right in sign). RPBE met it. Trends between faces are barely tested. No measured case had a halogen, a precursor or a large ligand, or was on Mo or a silicide.", "A random 162 steps were searched again on PET-MAD alone, about three times as hard and from another seed. In rev-vdW-DF2 its top was over 0.1 eV lower (about 14% of a typical barrier) in 24, and that much higher in 11. Only 10 of the lower ones were converged saddles that lead to the products, and those were at most 0.5 eV lower.", "As a test of the program alone, VASP made r²SCAN+rVV10 single points on the same structures for 1099 steps of smaller fragments without spin. Its barriers differed from our DFT code's by a mean 0.004 eV (0.6% of their mean size), and by at most 0.03."], "outcome": "The top is a saddle that was converged on DFT's forces, with a negative curvature along its mode. DFT relaxations from its two sides gave the structures before and after it. Those could stop at 0.05 eV/Å, so either may be a shelf and no true minimum.", "top_above_the_reactants_eV": {"rev-vdW-DF2": 0.79, "r²SCAN+rVV10": 0.88, "optB88-vdW": 0.86, "RPBE": 1.02, "range": "0.23 eV, 26% of their mean size (0.09 eV without RPBE)"}, "top_above_the_free_molecule_eV": {"rev-vdW-DF2": -1.51, "r²SCAN+rVV10": -1.54, "optB88-vdW": -1.34, "RPBE": -0.63, "range": "0.91 eV, 73% of their mean size (0.20 eV without RPBE)", "signs": "agree"}, "reaction_energy_eV": {"rev-vdW-DF2": 0.52, "r²SCAN+rVV10": 0.54, "optB88-vdW": 0.61, "RPBE": 0.75, "range": "0.23 eV, 38% of their mean size (0.09 eV without RPBE)", "signs": "agree"}, "rates": {"about": "By transition-state theory, at kT/h over the highest in free energy of the top and the two sides, with no tunnelling, diffusion or count of equivalent paths. Where two fragments meet, a constant is per site, and is to be multiplied by both coverages. The adsorbate's atoms vibrate harmonically on a rigid slab, with imaginary modes and those under 50 cm⁻¹ raised to that, which understates the entropy of what is loosely bound.", "°C": [200, 300, 400], "forward": {"rev-vdW-DF2_zero_point_change_to_the_top_eV": -0.15, "rev-vdW-DF2_prefactor_over_the_top_at_300_°C_per_s": "6.6e+12", "log10_rate_constant_per_s": {"rev-vdW-DF2": [5.9, 7.2, 8.1], "r²SCAN+rVV10": [5.0, 6.4, 7.4], "optB88-vdW": [5.1, 6.5, 7.5], "RPBE": [3.5, 5.2, 6.3], "range": [2.4, 2.0, 1.8], "range_without_RPBE": [0.9, 0.8, 0.7]}}, "backward": {"rev-vdW-DF2_zero_point_change_to_the_top_eV": -0.05, "rev-vdW-DF2_prefactor_over_the_top_at_300_°C_per_s": "1.2e+13", "log10_rate_constant_per_s": {"rev-vdW-DF2": [10.6, 11.1, 11.4], "r²SCAN+rVV10": [9.9, 10.5, 10.9], "optB88-vdW": [10.8, 11.2, 11.5], "RPBE": [10.6, 11.1, 11.5], "range": [0.9, 0.7, 0.6], "range_without_RPBE": [0.9, 0.7, 0.6]}}, "from_the_gas": {"about": "Of an ideal gas that is trapped at every collision, and then either leaves or takes this step, on 15 sites a nm².", "collisions_per_site_and_s_at_10_Pa": [16000.0, 14000.0, 13000.0], "log10_chance_per_collision": {"rev-vdW-DF2": [0.0, 0.0, 0.0], "r²SCAN+rVV10": [0.0, 0.0, 0.0], "optB88-vdW": [0.0, 0.0, 0.0], "RPBE": [0.0, 0.0, 0.0], "range": [0.0, 0.0, 0.0], "range_without_RPBE": [0.0, 0.0, 0.0]}}}, "in_rev-vdW-DF2": {"apart": {"C2H2*": "C to 1 Mo and 1 Si; C to 2 Mo", "CHC*": "C to 2 Mo and 1 Si; C to 1 Mo and 1 Si", "H*": "H to 3 Mo"}, "along_the_path": {"before": {"eV_against_the_top_on_the_structures_mesh": -0.64, "parting_C1–H2_Å": 1.13, "bonded": "C to 2 Mo and 1 Si (×2)"}, "top": {"eV_against_the_top_on_the_structures_mesh": 0.0, "parting_C1–H2_Å": 1.64, "bonded": "C to 2 Mo and 1 Si; H to 1 Mo; C to 1 Mo and 1 Si"}, "after": {"eV_against_the_top_on_the_structures_mesh": -0.29, "parting_C1–H2_Å": 2.37, "bonded": "C to 2 Mo and 1 Si; H to 1 Mo; C to 1 Mo and 1 Si"}}, "at_the_top": {"bonds_to_the_slab_Å": {"C1–Si(s)": [1.87], "C1–Mo(s)": [2.15, 2.24], "H2–Mo(s)": [1.77], "C3–Si(s)": [1.88], "C3–Mo(s)": [2.37]}, "own_bonds_Å": {"C1–C3": 1.42, "C3–H4": 1.11}, "bader_charge_e": -2.02, "bader_charges_e": {"C1": -1.06, "H2": -0.13, "C3": -0.86, "H4": 0.02}, "work_function_eV": {"clean": 4.7, "with_it": 4.72}, "d_band_centre_of_the_bonded_atoms_when_clean_eV": -0.34, "largest_move_of_a_slab_atom_Å": 0.22, "wavenumbers_cm-1": "887i 266 388 454 523 562 600 752 1122 1185 1660 2828", "structure_Å": "C1 0.00 0.00 0.55; H2 1.50 0.12 1.20; C3 -0.82 -1.14 0.81; H4 -1.75 -0.96 1.38; Mo(s) -0.63 -0.64 -1.49; Mo(s) 1.79 0.55 -0.50; Si(s) -0.62 1.71 0.12; Si(s) -0.50 -2.87 0.14"}}, "notes": ["No barrier was sought between the gas and its adsorbed state."], "run_times": ["a search for a fragment's poses with the learned potential PET-MAD (76 atoms): 136 s on 16 vCPUs (AMD EPYC).", "a search for a step's saddles with the learned potential PET-MAD (76 atoms): 302 s on 16 vCPUs (AMD EPYC).", "rev-vdW-DF2 search for a saddle and its ends in our DFT code, with the learned potential PET-MAD choosing the steps, 2 runs (76 atoms): 555 to 1,703 s each on 16 vCPUs (Intel Xeon).", "rev-vdW-DF2 relaxation of a slab in our DFT code (72 atoms): 31 s on 16 vCPUs (AMD EPYC).", "rev-vdW-DF2 single point on a slab in our DFT code, with a search for lower electronic states, 3 runs (72 to 76 atoms): 19 to 400 s each on 16 vCPUs (AMD EPYC, Intel Xeon).", "r²SCAN+rVV10 single point on a slab in our DFT code, with a search for lower electronic states, 2 runs (72 to 76 atoms): 95 to 216 s each on 16 vCPUs (AMD EPYC).", "optB88-vdW single point on a slab in our DFT code, with a search for lower electronic states, 2 runs (72 to 76 atoms): 30 to 111 s each on 16 vCPUs (AMD EPYC, Intel Xeon).", "RPBE single point on a slab in our DFT code, with a search for lower electronic states, 2 runs (72 to 76 atoms): 37 to 39 s each on 16 vCPUs (AMD EPYC).", "searches for saddles and their ends with a learned potential, and not DFT (76 atoms): 19 s on one shared H100.", "rev-vdW-DF2 force constants of an adsorbate by finite differences in our DFT code (76 atoms): 505 s on 16 vCPUs (Intel Xeon)."]}